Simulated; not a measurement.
{"formula": "CaAlTaO5", "space_group": "P2_1/c", "property": "refractive index and optical absorption", "method": {"name": "r²SCAN by independent particles, moved to HSE06's gap, without excitons, local fields, phonons or spin–orbit coupling", "program": "dft", "known_error": "In our tests on 54 crystals with direct gaps over 1.2 eV, it missed the refractive index measured below the gap by 3% on average, while Abbe numbers were about a quarter too high, and absorption near the edge was often only half the measured."}, "notes": ["The onsets share the error of HSE06's gap. In our tests on 35 oxides of early transition metals to which it gave over 4 eV, HSE06's gap was always wider than the measured one, mostly an edge of absorption, by 1.0 eV on average.", "The remaining notes are on the crystal's structure and ground state.", "In a wide-gap oxide of Ti, V, Nb, Ta, Mo or W, the gap in r²SCAN is typically 0 to 15% below the measured edge of absorption, by our tests."], "values": {"refractive_index_at_long_wavelengths": 1.87, "electronic_permittivity": 3.51, "refractive_index_at_589_nm": 1.91, "refractive_index_at_589_nm_by_polarisation": {"along b": 1.9, "at 23° from a": 1.91, "at 52° from c": 1.91}, "birefringence_at_long_wavelengths": 0.013, "birefringence_at_589_nm": 0.019, "abbe_number": 39, "onset_of_direct_absorption_at_1_per_μm_eV": 5.87, "onset_above_band_gap_eV": 0.29, "onset_of_direct_absorption_at_10_per_μm_eV": 6.18, "direct_absorption_at_589_nm_per_μm": 0, "efficiency_of_an_ideal_solar_cell_0.5_μm_thick_by_direct_absorption_percent": 0.0}, "structure": {"cell": {"a": 6.72, "b": 8.938, "c": 7.65, "beta": 118.71}, "sites": [["Ca", "4e", 0.2484, 0.1675, 0.7486], ["Al", "4e", 0.2503, 0.6835, 0.25], ["Ta", "2a", 0, 0, 0], ["Ta", "2d", 0.5, 0, 0.5], ["O", "4e", 0.0092, 0.7039, 0.6127], ["O", "4e", 0.2209, 0.558, 0.4121], ["O", "4e", 0.2503, 0.0744, 0.2498], ["O", "4e", 0.2781, 0.5582, 0.0867], ["O", "4e", 0.4911, 0.7038, 0.8871]], "relaxed_in": "r²SCAN", "starting_structure": "a calculated one from the Materials Project"}, "ground_state": {"method": "r²SCAN", "program": "dft", "energy_above_hull_meV_per_atom": 7, "magnetic_order": "none"}, "notes_on_the_results": {"notes": ["Every transition is moved up by 1.09 eV, which makes the least direct gap 5.65 eV, as in HSE06. The band gap in HSE06 is 5.58 eV, and without phonons nothing is absorbed between the two. The calculated cell is nearly 2 copies of a smaller one, whose bands it folds together, so the least direct gap here may be an indirect gap of that smaller cell.", "The transition across r²SCAN's least direct gap, at Γ in this cell's folded zone, is forbidden or nearly so: its Kane energy 2|p|²/m is under 0.01 eV. The first transition at that point whose mean Kane energy is 1 eV or more lies 0.66 eV higher.", "The polarisations' onsets lie close together: their spread, from where one reaches 1 per μm to where all do, is 0.06 eV.", "Up to 13 eV, the mean ε₂, smoothed by 0.1 eV, has peaks of 6.2 at 6.9 eV and 3.5 at 12.0 eV.", "The remaining notes are on the crystal's structure and ground state.", "The crystal's structure is within 0.1 Å of space group C2/c."]}, "run_times": {"this_property": ["HSE06 single point with band energies (32 atoms, 20 k-points, bands at 7 k-points): 36 s on 16 vCPUs (AMD EPYC).", "r²SCAN single point with independent-particle optics (32 atoms, 48 k-points, 242 bands, k·p interpolation between the k-points): 60 s on 16 vCPUs (AMD EPYC).", "r²SCAN single point with independent-particle optics (32 atoms, 48 k-points, 1 k-point for the optics, 98 empty bands): 20 s on 16 vCPUs (Intel Xeon).", "Together these used 31 vCPU-minutes."]}}